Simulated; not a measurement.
{"formula": "Sc2Br2Cl", "space_group": "C2/m", "property": "electric field gradients and quadrupole couplings", "method": {"name": "r²SCAN+rVV10", "program": "dft", "known_error": "In our tests on 74 crystals, 83 quadrupole couplings of various elements lay typically 10% from the measured ones, and within 25% four times in five, though small ones can be far off."}, "notes": ["The gradients are for atoms at rest. Vzz is the tensor's principal value of largest size. A coupling is the size of eQVzz/h, for the isotope's tabulated quadrupole moment Q (Stone, IAEA, INDC(NDS)-0833, 2021). A site's number counts its element's sites in the structure's order."], "caution": "Some of these results are doubtful; see the notes after them.", "structure": {"cell": {"a": 16.156, "b": 3.602, "c": 9.593, "beta": 108.4}, "sites": [["Sc", "4i", 0.0747, 0, 0.2518], ["Sc", "4i", 0.4157, 0, 0.0337], ["Br", "4i", 0.2048, 0, 0.1377], ["Br", "4i", 0.3673, 0, 0.5383], ["Cl", "4i", 0.0828, 0, 0.7678]], "relaxed_in": "r²SCAN+rVV10", "starting_structure": "a calculated one from the Open Quantum Materials Database"}, "values": {"sites": {"Sc1": {"Vzz_1e21_V_per_m2": 3.56, "asymmetry": 0.07, "isotope": "45Sc", "quadrupole_coupling_size_MHz": 19.0, "highest_NQR_line_MHz": 4.06}, "Sc2": {"Vzz_1e21_V_per_m2": -0.58, "asymmetry": 0.85, "isotope": "45Sc", "quadrupole_coupling_size_MHz": 3.11, "highest_NQR_line_MHz": 0.615}, "Br1": {"Vzz_1e21_V_per_m2": 7.74, "asymmetry": 0.1, "isotope": "79Br", "quadrupole_coupling_size_MHz": 57.8, "highest_NQR_line_MHz": 28.9}, "Br2": {"Vzz_1e21_V_per_m2": -5.25, "asymmetry": 0.29, "isotope": "79Br", "quadrupole_coupling_size_MHz": 39.2, "highest_NQR_line_MHz": 19.9}, "Cl": {"Vzz_1e21_V_per_m2": -1.47, "asymmetry": 0.6, "Vzz_axis": "at 59° to its shortest bond (to Sc)", "isotope": "35Cl", "quadrupole_coupling_size_MHz": 2.91, "highest_NQR_line_MHz": 1.54}}}, "ground_state": {"method": "r²SCAN+rVV10", "program": "dft", "energy_above_hull_meV_per_atom": 1, "magnetic_order": "none"}, "notes_on_the_results": {"notes": ["By Löwdin's projections, Cl's p orbital along the axis of Vzz holds 1.83 electrons, and the two across it 1.80 each on average. These counts move charge from anions to cations, so they compare only between sites with like neighbours, and to about 0.03 electron. In our tests an imbalance of under 0.2 electron followed the gradient poorly.", "Where the asymmetry is near 1, Vzz's sign and axis say little.", "The remaining notes are on the crystal's structure and ground state.", "At its size, the gap in r²SCAN+rVV10 is typically 20 to 40% too narrow, by our tests, and can be under half the real one."]}, "run_times": {"this_property": ["r²SCAN+rVV10 single point with electric field gradients (10 atoms, 160 k-points): 6 s on 16 vCPUs (AMD EPYC).", "r²SCAN+rVV10 single point (10 atoms, 160 k-points): 9 s on 16 vCPUs (AMD EPYC).", "Together these used 4.0 vCPU-minutes."]}}